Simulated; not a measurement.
{"material": "amorphous Ge₉Te₈₄S₇", "nominal_atomic_percent": {"Ge": 9.0, "S": 7.0, "Te": 84.0}, "how_its_cells_were_made": "A learned potential (a NEP) cooled 6 melts of about 100 atoms (starting temperature 1200 K) at 0.7 K/ps, under 0.3 GPa, and another, PET-MAD, annealed them. VASP, in r²SCAN+rVV10 without spin, then relaxed each glass's atoms and volume at 0 K. The melts were cooled under a load, which was chosen to bring six trial glasses near their measured densities. So fast a quench leaves more disorder than a real glass has, and the composition may really crystallise or unmix.", "cell": "Number 2 of 6. One cell's values scatter about the glass's.", "atoms_in_the_cell": {"Ge": 9, "S": 7, "Te": 84}, "structure": {"method": "A learned potential's quench, last relaxed in r²SCAN+rVV10 by our DFT code.", "cubic_cell_side_angstrom": 15.201, "positions_angstrom": {"Ge": [[8.48, 6.73, 11.39], [5.4, 8.24, 12.55], [1.36, 4.37, 15.05], [5.7, 14.76, 0.22], [2.98, 7.48, 4.1], [10.71, 9.76, 11.88], [8.88, 12.46, 11.01], [6.11, 11.9, 13.36], [3.23, 5.28, 11.98]], "S": [[4.58, 6.85, 10.99], [8.83, 10.26, 10.74], [12.37, 10.84, 10.95], [7.97, 13.12, 12.95], [4.7, 13.63, 13.74], [1.86, 6.88, 5.88], [7.52, 7.79, 13.13]], "Te": [[10.18, 8.14, 8.01], [1.71, 14.41, 14.85], [3.85, 3.64, 0.32], [11.09, 0.73, 2.14], [4.31, 5.31, 3.45], [12.51, 3.84, 10.6], [4.45, 3.13, 12.87], [0.82, 1.85, 7.97], [12.82, 7.14, 0.55], [10.5, 3.48, 13.99], [1.94, 10.83, 1.88], [10.64, 13.44, 7.7], [10.03, 1.65, 8.4], [8.24, 4.96, 14.96], [7.67, 5.62, 3.73], [6.46, 0.43, 9.83], [0.43, 15.0, 10.49], [10.16, 3.1, 5.42], [4.88, 5.17, 7.55], [13.14, 9.6, 3.29], [10.05, 0.83, 11.15], [13.98, 8.99, 14.14], [1.99, 8.61, 8.68], [8.23, 1.3, 4.66], [3.53, 13.67, 8.12], [7.1, 13.49, 2.02], [13.15, 1.86, 8.05], [1.15, 8.11, 2.25], [8.12, 10.24, 6.33], [7.37, 1.34, 14.48], [10.37, 5.83, 2.85], [3.72, 15.12, 10.51], [4.12, 8.62, 14.79], [13.19, 12.74, 6.98], [10.11, 10.51, 14.38], [1.04, 10.25, 6.62], [7.72, 7.4, 8.96], [4.16, 10.84, 6.43], [14.34, 11.31, 0.61], [8.77, 4.21, 8.61], [6.46, 12.42, 5.64], [1.71, 4.4, 10.06], [4.19, 3.12, 9.35], [0.85, 9.45, 11.04], [14.42, 5.46, 11.73], [8.93, 9.68, 3.77], [14.11, 7.16, 8.73], [6.13, 7.09, 1.84], [6.2, 10.4, 0.31], [14.8, 0.84, 0.34], [1.04, 12.61, 3.88], [4.51, 13.3, 3.17], [13.49, 9.15, 6.84], [2.27, 11.54, 12.2], [9.79, 14.75, 0.03], [7.38, 3.08, 1.59], [5.26, 10.54, 11.27], [4.87, 9.29, 4.09], [10.14, 8.04, 0.95], [0.8, 12.96, 8.56], [12.12, 3.11, 1.01], [13.9, 13.72, 2.79], [4.07, 1.63, 5.69], [12.16, 7.46, 4.77], [11.74, 5.75, 8.02], [3.72, 0.43, 1.74], [1.71, 6.59, 13.65], [11.4, 13.23, 10.91], [11.91, 12.55, 14.64], [0.13, 2.66, 13.44], [2.73, 4.26, 5.79], [13.19, 2.79, 4.2], [0.84, 2.56, 3.74], [12.57, 1.55, 12.41], [8.08, 4.16, 11.41], [7.45, 13.23, 8.99], [0.13, 5.11, 1.99], [11.02, 11.48, 3.46], [6.52, 2.95, 6.32], [13.01, 0.28, 5.63], [10.99, 7.18, 11.89], [0.03, 13.18, 12.7], [1.13, 0.41, 5.6], [9.38, 13.8, 5.07]]}}, "density": {"method": "The volume that VASP's r²SCAN+rVV10 gave after the learned potential's quench.", "known_error": "It was about 4% under the measured density in 32 chalcogenide glasses and films.", "g_per_cm3": 5.48}, "thermal_conductivity": {"method": "Calculated by the harmonic theory of Allen and Feldman, in r²SCAN+rVV10 without spin, by our plane-wave PAW DFT code. That relaxed the cell's atoms again at its volume, to 0.003 eV/Å, and found its force constants by perturbation theory, at 300 eV and Γ. They were interpolated to 4×4×4 wavevectors. The long-ranged forces of the Born charges are left out in this cell, where the filled and empty levels at that k-point, which may be a defect's, lie within 0.5 eV, and the levels there are smeared by 0.05 eV. A mode's diffusivity sums its couplings to the others by the heat flux, and we gave that sum's delta function a Gaussian's standard deviation of 0.27 meV, which is four spacings of the lower half of the modes. The modes have Bose–Einstein statistics, and the structure is frozen at every temperature. Anharmonicity, the long free paths of sound waves, any electrons' heat and a film's interfaces are left out.", "known_error": "It usually reads low, and it failed its check on changes. For about 35 chalcogenide glasses and films at room temperature, it gave a median of about 0.75 of the measured value, and 0.6 to 1.15 for eight in ten. Most bulk selenides read about 0.7, as did Ge₂Sb₂Te₅, the best-measured film, while one laboratory's films and two Te-rich glasses mostly read high. It followed the changes among bulk Ge–Ga–Se glasses, but among like tellurides it did worse than assuming none. Other temperatures are unchecked, and many such glasses soften or crystallise below 600 K.", "at_300_k_w_per_m_k": 0.138, "along_x_y_and_z_at_300_k_w_per_m_k": [0.142, 0.152, 0.12], "by_temperature_w_per_m_k": {"100 K": 0.131, "150 K": 0.135, "200 K": 0.137, "250 K": 0.138, "300 K": 0.138, "400 K": 0.139, "500 K": 0.139, "600 K": 0.139}}, "run_times": ["r²SCAN+rVV10 relaxation, perturbation theory and Allen–Feldman sums in our DFT code (100 atoms): 3,177 s on 16 vCPUs (AMD EPYC)."]}